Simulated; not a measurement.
{"formula": "Sr2GaRuO6", "space_group": "C2/m", "property": "Bader charges", "method": {"name": "r²SCAN, with Bader's analysis of the density", "program": "our DFT code", "known_error": "In our tests on over 100 crystals, our DFT code's and VASP's mean charges of an element differed by 0.01 e in the median, and by about 0.3 e at most, in perchlorates, where our DFT code's match a calculation with all the electrons."}, "notes": ["A Bader charge is not an oxidation state: in a salt it's usually smaller, and in an alloy it also counts how the atoms share the space.", "Our own script averages the atoms' charges, and gives any maximum of the density on a bond between two like atoms of a non-metal or metalloid to those atoms.", "The remaining notes are on the crystal's structure and ground state.", "r²SCAN can choose the wrong magnetic order, or give one to a crystal that really has none."], "caution": "The crystal's structure or ground state is in some doubt; see the notes after the results.", "values": {"mean_charges_e": {"Sr": 1.63, "Ga": 2.05, "Ru": 2.11, "O": -1.24}, "mean_basin_volumes_Å3": {"Sr": 15.3, "Ga": 6.7, "Ru": 9.5, "O": 12.0}}, "structure": {"cell": {"a": 9.542, "b": 5.508, "c": 5.549, "beta": 125.51}, "sites": [["Sr", "4i", 0.2501, 0, 0.7487], ["Ga", "2a", 0, 0, 0], ["Ru", "2d", 0, 0.5, 0.5], ["O", "4i", 0.251, 0, 0.2065], ["O", "8j", 0.0231, 0.2513, 0.2749]], "relaxed_in": "r²SCAN", "starting_structure": "a calculated one, made by putting other elements into a structure from the Materials Project or the Crystallography Open Database and relaxing it with the learned potential PET-OMat"}, "ground_state": {"method": "r²SCAN", "program": "our DFT code", "energy_above_hull_meV_per_atom": 0, "magnetic_order": "antiferromagnetic"}, "notes_on_the_results": {"notes": ["The remaining notes are on the crystal's structure and ground state.", "Without a U, the gap in r²SCAN of a compound with moments on an open d shell can be several times too narrow.", "The ground state leaves out spin–orbit coupling, which is strong on Ru, and can change or remove the moments, and with them the order and any gap."]}, "run_times": {"this_property": ["Our DFT code, r²SCAN single point with Bader charges (20 atoms, 150 k-points, spin-polarised): 59 s on 16 vCPUs (AMD EPYC)."]}}